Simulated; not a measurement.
{"formula": "GaAs", "space_group": "F-43m", "property": "point defect", "of": {"defect": "Y on Ga's site"}, "method": {"name": "r²SCAN supercell at one k-point, searched from several starting structures in PBEsol, corrected for its size, and set against HSE06's band edges", "program": "VASP 6.6.1, with our DFT code for the band edges and the permittivity, and pydefect 0.10.1 for the correction", "known_error": "This sort of defect wasn't checked systematically, but donors' levels deeper than 0.1 eV were 0.4 eV from measured ones on average, and anion vacancies' 0.6 eV; formation energies were 0.5 eV off for Schottky and Frenkel pairs, nearly all in halides, and a like calculation of neutral oxygen vacancies was 0.8 eV off."}, "notes": ["An electron that might trap itself beside it wasn't sought. Only the nearest neighbours are listed, so longer bonds may be left out."], "caution": "Some of these results are doubtful; see the notes after them.", "structure": {"cell": {"a": 5.666}, "sites": [["Ga", "4a", 0, 0, 0], ["As", "4c", 0.25, 0.25, 0.25]], "relaxed_in": "r²SCAN", "starting_structure": "a measured one from the Crystallography Open Database"}, "values": {"stable_charges": null, "transition_levels": null, "formation_energy_with_fermi_level_at_valence_band_top_eV": null, "formation_energy_with_fermi_level_in_mid_gap_eV": null}, "ground_state": {"method": "r²SCAN", "program": "our DFT code", "energy_above_hull_meV_per_atom": 0, "magnetic_order": "none"}, "notes_on_the_results": {"notes": ["Charges from +2 to −4 were calculated, in a supercell of 54 atoms whose images lie 12.0 Å apart. There, at one mean-value k-point, away from Γ, VASP relaxed 26 defect structures with PBEsol, and then, with r²SCAN, the best at each charge that the defect held. A relaxation stops, often at its first step in the second functional, once it is predicted to gain under 4 meV more in the first or 8 meV in the second, and that gain is counted. One that runs out of steps may have up to 50 meV left. The size correction (after Kumagai and Oba) uses a static permittivity of 13.6.", "The band edges are HSE06's, by our DFT code, 1.4 eV apart. Aligned by the mean electrostatic potential, HSE06's valence-band top lies 0.16 eV below r²SCAN's, and its conduction-band bottom 0.25 eV above r²SCAN's, whose gap is 0.94 eV with the supercell's settings. Unless it is said below, a deep level stays put while those edges move, so its depth changes by that edge's shift.", "The defect's levels aren't settled, since the search for a trapped hole found only one that has at most a quarter of its orbital on any one atom, and whose depth this method can't give.", "What follows is what came out all the same, and none of it is settled. The states that are counted give no level in the gap.", "At a charge of 0, it has 4 As at 2.64 to 3.02 Å, where Ga had 4 As at 2.45 Å, and lies 1.0 Å off the site.", "At a charge of +2 it can rearrange, but the best such structure that was found misses being stable by 0.35 eV where it comes nearest: it has 4 As at 2.73 to 2.87 Å, where Ga had 4 As at 2.45 Å, and lies 1.0 Å off the site, and 2 As atoms have moved 0.7 Å away from the defect's site.", "Formation energy, not settled: 2.61 eV with the Fermi level in mid-gap (2.61 eV at the valence-band top and 2.61 eV at the conduction-band bottom), under the conditions of growth that favour the defect most, with chemical potentials, counted from the elements at 0 K, of −2.72 eV for Y and 0.00 eV for Ga, in equilibrium with solid YAs from the Materials Project.", "These further numbers aren't settled. At a charge of +1 the search for a trapped hole found one that is bound by 0.06 eV, but only 20% of it lies on its leading atom. The distortion that traps the hole costs 0.29 eV, so that its light would peak at 1.00 eV.", "No functional gave this defect settled charges or levels, so there are none to compare.", "Across a series of dopants on Ga's site in this crystal, r²SCAN, HSE06 and DD-RSH-CAM mostly agree on the trend of the levels that all three give as values. Among 19 dopants, 142 pairs of those levels have the same charges and lie at least 5% of the gap apart in some functional, and all three put 128 of these pairs in the same order. That leaves out any level that one of them doesn't settle, on which they may agree less. On whether a dopant can turn positive, negative, both or neither anywhere in the gap, they agree for 26 of the 29 whose stable charges all three give.", "The remaining notes are on the crystal's structure and ground state.", "At its size, the gap in r²SCAN is typically 20 to 40% too narrow, by our tests, and can be under half the real one."]}, "run_times": {"this_property": ["Our DFT code, r²SCAN single point (2 atoms, 6×6×6 k-mesh): 3 s on 4 vCPUs (AMD EPYC).", "Our DFT code, HSE06 single point with band energies (2 atoms, 7×7×7 k-mesh, bands at 1 k-point): 8 s on 16 vCPUs (AMD EPYC).", "Our DFT code, r²SCAN single point with band energies (2 atoms, 7×7×7 k-mesh, bands at 4 k-points): 4 s on 4 vCPUs (AMD EPYC).", "Our DFT code, r²SCAN DFPT Γ-point phonons, permittivity and Born charges with their ground state (2 atoms, 8×8×8 k-mesh, further k-points of its own for the field's response): 16 s on 4 vCPUs (Intel Xeon).", "pydefect, finite-size charge corrections, 29 runs: 1 to 3 s each on 4 vCPUs, summing to 61 s.", "Its runs, timed or not, include those on the perfect crystal, and any on an element, but not those behind its hull of competing phases."]}}